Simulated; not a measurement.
{"formula": "BaHfF6", "space_group": "Cmme", "property": "dielectric response", "method": {"name": "r²SCAN perturbation theory, at 0 K", "program": "dft", "known_error": "In our tests against measurements, in r²SCAN, electronic permittivities under 5, in transition metals' compounds, were typically 10% off (4 crystals), and static ones under 20 were 4% off (85, mostly measured at room temperature)."}, "notes": ["The indices and the reflectance, at normal incidence, hold well below the gap and above the vibrations, and the polarisability is by Clausius and Mossotti's relation. A single permittivity is a mean over directions, and the single index and the reflectance follow from the mean electronic permittivity. The principal indices are listed lowest first, and the birefringence is their spread.", "Tensors have x along a and y in the plane of a and b, and a Born tensor is that of the atom at its site's listed position, with a row for each direction of the field. An element's sites are numbered in the structure's order.", "The listed frequencies are harmonic, at Γ and transverse, with each degenerate set given once, and a negative one is imaginary. Stability away from Γ wasn't calculated.", "The values leave out spin–orbit coupling.", "The remaining notes are on the crystal's structure and ground state.", "The gap of a halide in r²SCAN is typically 25 to 35% too narrow, by our tests.", "With spin–orbit coupling a gap in r²SCAN is usually too narrow, so it needn't be nearer the real one than the gap without."], "caution": "Some of these results are doubtful; see the notes after them.", "values": {"static_permittivity": 9.98, "electronic_permittivity": 2.41, "ionic_permittivity": 7.57, "refractive_index": 1.55, "principal_refractive_indices": [1.541, 1.556, 1.559], "birefringence": 0.018, "reflectance_below_the_gap": 0.047, "electronic_polarisability_Å3_per_formula_unit": 9.06, "static_permittivity_tensor": [[13.3, 0, 0], [0, 8.25, 0], [0, 0, 8.35]], "electronic_permittivity_tensor": [[2.42, 0, 0], [0, 2.43, 0], [0, 0, 2.37]], "born_charges_e": [{"site": "Ba", "mean": 2.81, "tensor": [[2.55, 0, 0], [0, 3.03, 0], [0, 0, 2.84]]}, {"site": "Hf", "mean": 4.66, "tensor": [[4.88, 0, 0], [0, 4.65, 0], [0, 0, 4.46]]}, {"site": "F1", "mean": -1.24, "tensor": [[-1.75, 0, 0], [0, -1.02, -0.38], [0, -0.39, -0.93]]}, {"site": "F2", "mean": -1.25, "tensor": [[-0.98, 0.15, -0.19], [0.19, -1.41, 0.72], [-0.21, 0.72, -1.36]]}], "infrared_active_frequencies_cm-1": [82, 102, 117, 120, 145, 152, 162, 201, 212, 284, 299, 327, 359, 386, 444, 454, 465], "permittivity_that_each_adds": [0.67, 0.89, 0.26, 1.02, 0.53, 0.31, 2.56, 0.0, 0.01, 0.14, 0.07, 0.19, 0.16, 0.14, 0.35, 0.27, 0.02], "other_optical_frequencies_cm-1": [-8, 63, 91, 94, 100, 122, 128, 146, 168, 181, 182, 203, 206, 210, 226, 248, 282, 284, 352, 359, 386, 425, 442, 462, 497, 500, 563, 565], "highest_polar_longitudinal_frequency_cm-1": 557}, "structure": {"cell": {"a": 7.578, "b": 11.487, "c": 5.459}, "sites": [["Ba", "4g", 0, 0.25, 0.4375], ["Hf", "4a", 0.25, 0, 0], ["F", "8m", 0, 0.0656, 0.1571], ["F", "16o", 0.1922, 0.1259, 0.7525]], "relaxed_in": "r²SCAN", "starting_structure": "a calculated one from the Materials Project"}, "ground_state": {"method": "r²SCAN", "program": "dft", "energy_above_hull_meV_per_atom": 9, "magnetic_order": "none"}, "notes_on_the_results": {"notes": ["Of the 7.57 that the ions add to the mean permittivity, 2.56 comes from the vibration at 162 cm⁻¹ (kinetic energy 74% F and 24% Hf), 1.02 from that at 120 cm⁻¹ (48% F and 45% Ba) and 0.89 from that at 102 cm⁻¹ (48% F and 43% Ba).", "The lowest optical vibration's kinetic energy is 95% F, and the highest one's 100% F.", "The lowest frequency is too near zero to tell whether the crystal would distort, since for such a vibration a real one under 29 cm⁻¹ can't be told from an imaginary one.", "By site, the lowest vibration's kinetic energy is 80% F2 and 16% F1.", "The structure's symmetry forbids piezoelectricity.", "The remaining notes are on the crystal's structure and ground state.", "The crystal lies 9 meV per atom above another structure of this formula, one built by analogy with a form of BaZrF₆, in space group P2_1/c."]}, "run_times": {"this_property": ["r²SCAN DFPT Γ-point phonons, permittivity and Born charges with their ground state (16 atoms, 48 k-points, further k-points of its own for the field's response): 31 s on 16 vCPUs (AMD EPYC)."]}}